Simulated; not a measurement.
{"material": "amorphous Zr₃₇La₃₆Hf₂₇ oxynitride with 10% N", "nominal_atomic_percent": {"Hf": 9.88, "La": 13.17, "N": 6.34, "O": 57.07, "Zr": 13.54}, "how_its_cells_were_made": "The learned potential PET-MAD-S 1.6 cooled 6 melts of about 101 atoms (starting temperature 4300 to 4500 K) at 95 to 290 K/ps, with its pressure corrected to DFT's, to 45% of their starting temperature, and then to 300 K in a few ps. VASP, in r²SCAN+rVV10 without spin, then relaxed each glass's atoms and volume at 0 K. Springs kept the hot anions from pairing. So fast a quench leaves more disorder than a real glass has, and the composition may really crystallise or unmix.", "cell": "Number 3 of 5. One cell's values scatter about the glass's.", "atoms_in_the_cell": {"Hf": 10, "La": 12, "N": 6, "O": 57, "Zr": 14}, "structure": {"method": "A learned potential's quench, last relaxed in r²SCAN+rVV10 by our DFT code.", "cubic_cell_side_angstrom": 11.167, "positions_angstrom": {"Hf": [[10.36, 3.66, 11.15], [0.64, 4.86, 2.71], [0.47, 10.78, 5.71], [5.94, 5.6, 3.66], [3.55, 6.68, 9.53], [2.93, 3.64, 4.4], [3.12, 5.77, 6.55], [6.01, 10.11, 6.52], [8.6, 0.6, 4.27], [6.21, 2.37, 5.16]], "La": [[0.23, 7.44, 10.16], [6.53, 9.01, 3.25], [3.44, 9.84, 0.52], [2.85, 9.2, 7.42], [5.74, 4.13, 9.04], [10.53, 6.62, 5.62], [8.95, 10.34, 0.45], [5.98, 1.65, 1.21], [3.46, 11.06, 3.76], [8.45, 3.81, 2.8], [9.23, 9.61, 7.85], [3.28, 1.61, 7.18]], "N": [[4.73, 5.8, 7.76], [1.95, 6.1, 8.23], [10.24, 5.24, 1.38], [8.72, 2.31, 5.82], [4.48, 0.6, 10.62], [4.21, 2.1, 4.76]], "O": [[6.81, 0.34, 5.25], [7.67, 9.25, 9.69], [2.46, 0.97, 1.42], [10.22, 7.32, 8.09], [2.55, 8.4, 9.82], [1.18, 2.84, 3.8], [2.43, 3.81, 6.42], [4.14, 5.28, 4.71], [10.58, 9.74, 9.94], [7.52, 8.77, 6.43], [8.89, 6.78, 10.62], [2.18, 0.47, 9.32], [5.13, 10.58, 2.12], [6.03, 2.5, 7.24], [10.6, 8.56, 1.21], [10.78, 5.04, 9.64], [1.59, 5.58, 4.68], [7.19, 0.53, 10.81], [1.2, 6.85, 2.55], [6.78, 4.22, 4.76], [0.51, 10.19, 7.62], [2.78, 4.62, 2.51], [3.0, 3.18, 8.95], [7.12, 6.35, 8.83], [7.14, 1.89, 3.32], [7.21, 0.04, 7.92], [3.07, 7.58, 5.67], [0.52, 2.6, 9.79], [4.44, 3.29, 0.03], [0.55, 8.72, 5.11], [0.64, 1.58, 6.3], [10.33, 4.61, 4.15], [9.68, 0.91, 8.52], [0.68, 3.24, 1.29], [4.93, 9.69, 4.91], [7.56, 8.3, 1.15], [5.3, 8.49, 7.72], [6.1, 7.16, 4.88], [10.01, 1.83, 3.43], [5.26, 6.09, 10.7], [4.58, 6.75, 2.42], [8.39, 10.43, 2.81], [9.9, 7.59, 3.54], [8.37, 6.03, 6.64], [2.64, 5.75, 10.98], [8.16, 3.71, 8.79], [10.9, 0.7, 0.46], [7.66, 6.11, 2.71], [8.68, 2.93, 0.65], [5.74, 4.19, 2.13], [9.64, 10.69, 5.6], [5.24, 8.94, 10.57], [2.53, 10.88, 5.89], [0.73, 10.88, 3.47], [2.56, 8.91, 2.83], [10.8, 4.34, 7.01], [4.6, 10.92, 7.82]], "Zr": [[4.2, 5.06, 1.07], [8.13, 1.94, 7.72], [6.47, 6.99, 6.85], [1.13, 4.17, 8.42], [0.4, 8.77, 3.05], [10.64, 2.97, 5.44], [9.2, 6.99, 1.68], [5.95, 10.66, 9.58], [6.9, 7.6, 10.51], [2.95, 1.91, 10.66], [0.19, 0.41, 9.47], [9.01, 5.66, 8.53], [0.54, 1.38, 2.18], [2.92, 6.98, 3.69]]}}, "density": {"method": "The volume that VASP's r²SCAN+rVV10 gave after the learned potential's quench.", "known_error": "It was 4% from the measured density (root mean square) in 45 oxide glasses and dense films.", "g_per_cm3": 6.83}, "thermal_conductivity": {"method": "Calculated by the harmonic theory of Allen and Feldman, in r²SCAN+rVV10 without spin, by our plane-wave PAW DFT code. That relaxed the cell's atoms again at its volume, to 0.003 eV/Å, and found its force constants by perturbation theory, at 500 eV and Γ. They were interpolated to 4×4×4 wavevectors, with the long-ranged forces of the Born charges. A mode's diffusivity sums its couplings to the others by the heat flux, and we gave that sum's delta function a Gaussian's standard deviation of 1 meV, which is four spacings of the lower half of the modes. The modes have Bose–Einstein statistics, and the structure is frozen at every temperature. Anharmonicity, the long free paths of sound waves, any electrons' heat and a film's interfaces are left out.", "known_error": "It usually reads low, and it failed its check on films. For about 55 bulk oxide glasses at room temperature, it gave a median 0.8 of the measured value, and 0.65 to 1.1 for eight in ten. About a quarter of those were measured as diffusivities, which we multiplied by our own heat capacities. For 19 oxide and nitride films the median was 0.8 too, but that range was 0.5 to 1.6, and it predicted the changes between one laboratory's films no better than assuming none. In–Zn and In–Ga–Zn oxides read 0.45 to 0.75, and no oxide of Hf or Zr could be checked. Other temperatures are nearly unchecked, and the cold values can be much lower still, as Si₃N₄'s was at 100 K.", "cautions": ["Some of these results are doubtful; see the notes after them."], "at_300_k_w_per_m_k": 0.791, "along_x_y_and_z_at_300_k_w_per_m_k": [0.783, 0.778, 0.81], "by_temperature_w_per_m_k": {"100 K": 0.407, "150 K": 0.557, "200 K": 0.665, "250 K": 0.739, "300 K": 0.791, "400 K": 0.853, "500 K": 0.886, "600 K": 0.906}, "notes_on_the_results": {"cautions": ["In this cell, the Bragg reflections are near or over our limit for a glass, so there may be some crystalline order."]}}, "dielectric_response": {"method": "Perturbation theory in r²SCAN+rVV10 by our DFT code, on a shifted 2×2×2 mesh, with the ions' part from the harmonic modes at Γ. One soft mode can dominate that part in a cell.", "known_error": "These weren't themselves checked against measurements. In 356 oxide cells both constants were a median 2% above those of a method in VASP, whose static constant erred by about 25% against measured oxides. That one was 1.6 to 1.8 times too high for five of nine films with much La or Zr, and only 0.4 to 0.6 of the four highest measured constants, those of Nb₂O₅, SrTa₂O₆, LaLuO₃ and a bismuth borate.", "electronic_dielectric_constant": 4.68, "static_dielectric_constant": 23.3, "mean_born_charges_e": {"Hf": 4.7, "La": 4.23, "N": -3.15, "O": -2.62, "Zr": 5.05}}, "notes_on_the_results": {"remarks": ["1 of the 6 melts showed Bragg peaks at first, and ended amorphous only when cooled again, faster.", "One melt gave no relaxation. The relaxation stalled."]}, "run_times": ["r²SCAN+rVV10 relaxation, perturbation theory with a field and Allen–Feldman sums in our DFT code (99 atoms): 678 s on 16 vCPUs (AMD EPYC)."]}